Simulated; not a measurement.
{"formula": "Na2CaHf3O8", "space_group": "R3m", "property": "refractive index and optical absorption", "method": {"name": "r²SCAN by independent particles, moved to HSE06's gap, without excitons, local fields, phonons or spin–orbit coupling", "program": "dft", "known_error": "In our tests on 54 crystals with direct gaps over 1.2 eV, it missed the refractive index measured below the gap by 3% on average, while Abbe numbers were about a quarter too high, and absorption near the edge was often only half the measured."}, "notes": ["The remaining notes are on the crystal's structure and ground state.", "The gap in r²SCAN is typically 20 to 30% too narrow, by our tests."], "structure": {"cell": {"a": 6.45, "c": 16.318}, "sites": [["Na", "3a", 0, 0, 0], ["Na", "3a", 0, 0, 0.3793], ["Ca", "3a", 0, 0, 0.6192], ["Hf", "9b", 0.1684, 0.8316, 0.8324], ["O", "3a", 0, 0, 0.2343], ["O", "3a", 0, 0, 0.7641], ["O", "9b", 0.1492, 0.8508, 0.1019], ["O", "9b", 0.1834, 0.8166, 0.5665]], "relaxed_in": "r²SCAN", "starting_structure": "a calculated one from the Alexandria database"}, "values": {"refractive_index_at_long_wavelengths": 1.84, "electronic_permittivity": 3.37, "refractive_index_at_589_nm": 1.86, "refractive_index_at_589_nm_by_polarisation": {"across c": 1.9, "along c": 1.78}, "birefringence_at_long_wavelengths": 0.112, "birefringence_at_589_nm": 0.12, "abbe_number": 42, "onset_of_direct_absorption_at_1_per_μm_eV": 6.01, "onset_above_band_gap_eV": 0.26, "onset_of_direct_absorption_at_10_per_μm_eV": 6.18, "direct_absorption_at_589_nm_per_μm": 0, "efficiency_of_an_ideal_solar_cell_0.5_μm_thick_by_direct_absorption_percent": 0.0}, "ground_state": {"method": "r²SCAN", "program": "dft", "energy_above_hull_meV_per_atom": 92, "magnetic_order": "none"}, "notes_on_the_results": {"notes": ["Every transition is moved up by 1.08 eV, which makes the least direct gap 5.98 eV, as in HSE06. The band gap in HSE06 is 5.75 eV, and without phonons nothing is absorbed between the two.", "The transition across r²SCAN's least direct gap, at Γ, is weak: its Kane energy 2|p|²/m is 0.10 eV, as a mean over polarisations (0.04 across c and 0.23 along c). Several states lie at each end, and the Kane energy is summed over those at one end. The first transition at that point whose mean Kane energy is 1 eV or more lies 0.07 eV higher.", "The polarisations' onsets lie close together: their spread, from where one reaches 1 per μm to where all do, is 0.01 eV.", "Up to 13 eV, the mean ε₂, smoothed by 0.1 eV, has 5 peaks, of which the lowest in energy and the most prominent are 3.4 at 6.9 eV, 5.3 at 8.2 eV, 4.3 at 10.2 eV and 3.4 at 12.4 eV.", "The onsets share the error of HSE06's gap. In our tests on crystals other than halides to which it gave 4 to 6 eV, HSE06 missed 14 measured band gaps by 0.4 eV on average, nearly always too narrow, and 28 edges of absorption by as much, either way."]}, "run_times": {"this_property": ["HSE06 single point with band energies (14 atoms, 3×3×3 k-mesh, bands at 4 k-points): 44 s on 16 vCPUs (Intel Xeon).", "r²SCAN single point with independent-particle optics (14 atoms, 108 k-points, 140 bands, k·p interpolation between the k-points): 1.7 min on 4 vCPUs (Intel Xeon).", "r²SCAN single point with independent-particle optics (14 atoms, 108 k-points, 1 k-point for the optics, 47 empty bands): 36 s on 4 vCPUs (Intel Xeon).", "Together these used 21 vCPU-minutes."]}}